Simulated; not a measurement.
{"material": "amorphous SiO₂/largely crystalline HfO₂ with an oxide layer of 75% Lu and 25% Dy", "family": "dipole layers between amorphous silica and largely crystalline hafnia", "design": {"dopant": "Dy", "codopant": "Lu", "share": 75}, "added_cations_1e14_per_cm2": {"Dy": 1.81, "Lu": 5.44}, "method": "Learned potentials made this structure. NEP89 quenched the two films, and PET-MAD relaxed them, and then, with every mass set to 25 u, melted the middle of the stack at 5000 K, held it at 3200 K for 4.5 ps, cooled it to 1400 K in 9 ps and then to 100 K, and relaxed it. r²SCAN in our DFT code at 500 eV (PAW, Γ point, dipole correction) then relaxed it for up to 12 steps, towards 0.12 eV/Å. Atoms tagged 0 stayed where the potentials put them, and those tagged 2 moved as one body. The undoped stacks' and crystalline oxides' values were calculated beforehand in our DFT code, with the same PAW files. A threshold shift is the vacuum step of a blank, which is the same stack with a layer of HfO₂, less this stack's. The learned potential is poor for open 4f shells, so it melted Y in place of Dy, and only the DFT relaxation tells the two apart. There Dy is trivalent, with its 4f electrons held in the core, so their levels are left out of the gap.", "check_against_measurements": "This method missed its check: for six elements, differences between mean shifts were 0.32 V off, where 0.25 was allowed and predicting no change gives 0.44. That supports a large change's direction, and not its size. The other quantities are unchecked. Measured with Dy alone, in other stacks: about −0.25 V from a 1 nm cap, of which an unknown share reached the interface (Van Elshocht et al., Journal of Vacuum Science and Technology B 27, 209, 2009). No measured shift was compared for Lu.", "limits": "There is no silicon channel, gate metal or fixed charge, and the layer was put at the interface by hand. The potentials have no explicit long-range electrostatics. PET-MAD's energies favour large dipoles more than r²SCAN's do, so it probably exaggerates differences between layers. The slab's free faces can set its gap. The melt's height is fixed by an assumed volume for each oxide, which the added thickness mostly repeats.", "note": "This is one small glass. Its step scatters from glass to glass by 0.6 to 1.2 V, depending on the layer, so only the mean of many is a prediction. A state's shares are as our DFT code divides it among the atoms, and another division would give other shares.", "caution": "Some of these results are doubtful; see the notes after them.", "zero_of_the_shifts": "The blank only adds HfO₂ to HfO₂, which should shift nothing, yet its vacuum step lies 0.26 ± 0.05 V from that of the stack with no layer, for an unknown cause. So the zero of these shifts is unsure by about that much, and those from the blank were mostly more negative than the measured ones.", "threshold_shift_of_all_cells_V": {"mean": -0.384, "standard_error": 0.072, "cells": 127, "mean_from_the_stack_with_no_layer": -0.117}, "r2SCAN": {"vacuum_step_hafnia_less_silica_eV": -1.742, "slab_gap_eV": 4.43, "highest_filled_state_shares": {"O": 0.94, "Si": 0.0, "Hf": 0.05, "Lu": 0.01, "Dy": 0.0}, "lowest_empty_state_shares": {"O": 0.39, "Si": 0.0, "Hf": 0.61, "Lu": 0.0, "Dy": 0.0}, "threshold_shift_V": 0.735, "largest_force_left_eV_per_angstrom": 0.119, "dopants": {"Dy": {"effective_coordination_number": 5.65, "oxygen_bond_angstrom": 2.283, "share_of_its_oxygens_on_Si": 0.42, "share_of_its_oxygens_on_Hf": 0.5}, "Lu": {"effective_coordination_number": 4.94, "oxygen_bond_angstrom": 2.175, "share_of_its_oxygens_on_Si": 0.59, "share_of_its_oxygens_on_Hf": 0.44}}, "Si_O_Si_bridges": 39, "oxygens_on_one_Si": 18, "O_O_bonds": 0}, "structure_from_the_learned_potentials": {"cell_angstrom": [10.5, 10.5, 29.0], "elements": "O Si O Si O O O O O O Si O Si O O O O Si O Si O O O Si O O Si O O O O Si Si Si O O Si O Si O O O O O O O Si Si Si O Si O Si Si O Si O O O O Si O Si Si O O O O O O Si O O Hf O O Hf Hf Hf Hf O Hf O O Hf O Hf Hf Hf Hf O Hf O O O Hf O O Hf Hf O O O O O O O O O O O Hf Hf O O O O O Hf O Hf Hf O Hf Hf O O O Hf O O O O O O O Hf O O O O O O O O O O O O Lu Lu O O Dy O O Lu Dy O Lu Lu O Lu O", "tags": "01110011101001001010010001100110000011100011000111010000011110111111101121121222211212222111122112211222212212121121222121121112222112111112121111111111111111111111", "positions_angstrom": [[3.092, 1.121, 7.566], [0.581, 1.23, 14.354], [5.305, 5.884, 9.886], [6.133, 8.745, 10.887], [2.183, 6.984, 5.775], [3.866, 6.94, 7.816], [0.354, 4.194, 7.934], [0.257, 10.256, 13.756], [0.656, 6.519, 18.184], [9.058, 6.115, 8.484], [3.803, 6.716, 16.304], [5.565, 9.463, 7.408], [1.804, 0.98, 8.532], [0.364, 4.922, 10.163], [3.583, 2.873, 5.752], [0.832, 9.074, 6.414], [7.196, 1.394, 10.046], [8.568, 6.41, 6.974], [1.976, 10.333, 9.62], [7.041, 9.083, 7.97], [3.903, 4.361, 8.049], [7.97, 4.198, 13.504], [1.005, 6.893, 8.087], [4.42, 4.039, 6.535], [9.868, 6.897, 6.084], [0.004, 7.678, 14.331], [6.236, 1.054, 11.373], [9.535, 0.22, 5.406], [8.294, 2.97, 8.035], [9.802, 2.42, 9.925], [4.615, 7.889, 15.482], [8.001, 0.454, 5.938], [0.483, 0.132, 6.14], [3.167, 1.306, 5.961], [6.786, 10.088, 5.2], [8.024, 4.979, 6.351], [0.115, 5.649, 8.676], [5.983, 4.752, 12.202], [7.249, 3.697, 12.177], [7.524, 7.674, 7.216], [7.779, 2.079, 5.76], [0.487, 0.898, 7.587], [7.032, 8.86, 9.556], [2.416, 6.191, 15.616], [7.997, 10.326, 7.467], [5.934, 3.531, 6.742], [3.774, 6.914, 6.171], [8.22, 2.608, 9.628], [0.488, 3.398, 9.389], [1.899, 8.538, 12.554], [7.532, 3.424, 6.683], [2.786, 5.864, 10.008], [3.947, 5.738, 8.922], [5.308, 9.598, 5.811], [4.627, 8.132, 5.46], [0.841, 7.464, 6.563], [4.285, 0.281, 5.394], [4.662, 1.028, 11.196], [6.477, 7.383, 11.77], [6.641, 9.981, 11.898], [2.902, 2.629, 15.034], [4.343, 5.45, 5.707], [1.091, 8.835, 13.985], [5.4, 6.113, 11.491], [7.808, 3.811, 10.664], [1.382, 5.215, 13.366], [4.184, 6.383, 12.506], [1.758, 2.43, 9.36], [5.368, 0.016, 14.827], [1.712, 0.873, 5.329], [1.289, 5.182, 14.945], [6.73, 2.166, 12.469], [3.781, 3.171, 21.793], [9.178, 10.458, 16.531], [10.245, 5.269, 15.586], [8.982, 8.417, 23.748], [9.146, 7.195, 15.785], [10.278, 3.166, 23.376], [2.367, 8.419, 22.275], [5.03, 3.167, 23.377], [6.502, 10.167, 21.985], [9.126, 9.917, 19.759], [8.348, 6.382, 17.692], [9.031, 6.666, 21.79], [1.236, 8.482, 18.319], [8.981, 1.419, 23.747], [10.278, 6.666, 23.375], [10.28, 10.166, 23.376], [7.615, 1.416, 22.272], [1.29, 4.72, 18.683], [5.153, 8.492, 19.696], [4.119, 3.23, 19.586], [5.217, 0.166, 17.824], [9.03, 10.165, 21.79], [3.732, 8.419, 23.751], [6.67, 1.383, 18.651], [10.334, 4.941, 20.024], [3.732, 4.923, 23.752], [2.366, 4.92, 22.276], [4.077, 6.9, 19.725], [7.892, 3.062, 18.218], [0.923, 4.917, 23.798], [3.732, 1.42, 23.75], [8.982, 4.918, 23.748], [1.253, 6.668, 21.987], [2.573, 8.405, 20.089], [9.032, 3.167, 21.789], [6.175, 8.416, 23.796], [8.161, 1.386, 20.177], [6.504, 3.166, 21.987], [10.42, 8.336, 19.818], [5.03, 10.166, 23.377], [1.692, 1.48, 17.935], [7.955, 8.306, 20.143], [6.174, 1.416, 23.798], [6.886, 3.938, 15.856], [1.253, 3.167, 21.988], [1.253, 10.169, 21.988], [7.616, 4.916, 22.272], [0.153, 0.125, 18.534], [2.365, 1.418, 22.276], [9.168, 6.648, 19.555], [7.359, 6.75, 14.849], [7.615, 8.417, 22.272], [4.084, 10.198, 19.586], [2.62, 4.988, 20.134], [7.978, 10.311, 18.144], [3.781, 10.168, 21.792], [5.029, 6.666, 23.376], [6.502, 6.666, 21.985], [3.782, 6.67, 21.792], [7.845, 4.967, 20.071], [10.162, 8.61, 16.965], [0.924, 8.417, 23.8], [5.401, 2.88, 17.973], [2.654, 1.42, 19.884], [9.104, 3.313, 19.728], [5.059, 5.12, 19.408], [2.097, 9.137, 15.204], [0.924, 1.416, 23.8], [8.238, 9.121, 15.378], [6.174, 4.916, 23.798], [3.276, 7.27, 17.786], [2.642, 10.051, 18.011], [7.946, 1.462, 15.969], [0.224, 2.919, 18.493], [4.555, 8.747, 10.69], [1.786, 3.708, 15.54], [4.929, 5.573, 16.477], [6.61, 4.843, 17.869], [3.822, 9.848, 16.113], [0.428, 1.103, 16.049], [2.126, 1.659, 13.946], [5.729, 1.964, 15.763], [2.715, 3.33, 18.151], [3.186, 1.569, 16.283], [3.114, 10.091, 11.266], [6.462, 8.752, 14.232], [10.005, 2.282, 13.89], [2.178, 6.43, 11.913], [8.912, 3.395, 15.24], [5.276, 1.418, 20.104], [5.948, 5.179, 14.521], [4.326, 3.247, 14.599]]}, "structure_after_r2SCAN": {"cell_angstrom": [10.5, 10.5, 29.0], "elements": "O Si O Si O O O O O O Si O Si O O O O Si O Si O O O Si O O Si O O O O Si Si Si O O Si O Si O O O O O O O Si Si Si O Si O Si Si O Si O O O O Si O Si Si O O O O O O Si O O Hf O O Hf Hf Hf Hf O Hf O O Hf O Hf Hf Hf Hf O Hf O O O Hf O O Hf Hf O O O O O O O O O O O Hf Hf O O O O O Hf O Hf Hf O Hf Hf O O O Hf O O O O O O O Hf O O O O O O O O O O O O Lu Lu O O Dy O O Lu Dy O Lu Lu O Lu O", "tags": "01110011101001001010010001100110000011100011000111010000011110111111101121121222211212222111122112211222212212121121222121121112222112111112121111111111111111111111", "positions_angstrom": [[3.092, 1.121, 7.566], [0.707, 1.306, 14.091], [5.351, 5.917, 9.799], [6.122, 8.811, 10.85], [2.183, 6.984, 5.775], [3.866, 6.94, 7.816], [0.374, 4.191, 7.881], [0.354, 10.222, 13.867], [0.975, 6.607, 17.734], [9.058, 6.115, 8.484], [3.99, 6.735, 15.929], [5.565, 9.463, 7.408], [1.804, 0.98, 8.532], [0.374, 4.894, 10.116], [3.583, 2.873, 5.752], [0.832, 9.074, 6.414], [7.32, 1.359, 10.032], [8.568, 6.41, 6.974], [1.994, 10.377, 9.669], [7.041, 9.083, 7.97], [3.903, 4.361, 8.049], [8.301, 4.326, 13.278], [1.005, 6.893, 8.087], [4.42, 4.039, 6.535], [9.868, 6.897, 6.084], [0.284, 7.608, 14.122], [6.39, 1.115, 11.372], [9.535, 0.22, 5.406], [8.294, 2.97, 8.035], [9.904, 2.342, 9.848], [4.735, 7.886, 15.029], [8.001, 0.454, 5.938], [0.483, 0.132, 6.14], [3.167, 1.306, 5.961], [6.786, 10.088, 5.2], [8.024, 4.979, 6.351], [0.113, 5.634, 8.652], [6.196, 4.761, 12.029], [7.5, 3.743, 12.058], [7.524, 7.674, 7.216], [7.779, 2.079, 5.76], [0.487, 0.898, 7.587], [7.03, 8.867, 9.541], [2.607, 6.124, 15.317], [7.997, 10.326, 7.467], [5.934, 3.531, 6.742], [3.774, 6.914, 6.171], [8.329, 2.555, 9.578], [0.542, 3.4, 9.342], [2.247, 8.772, 12.724], [7.532, 3.424, 6.683], [2.813, 5.889, 10.018], [3.947, 5.738, 8.922], [5.308, 9.598, 5.811], [4.627, 8.132, 5.46], [0.841, 7.464, 6.563], [4.285, 0.281, 5.394], [4.821, 1.174, 11.205], [6.523, 7.433, 11.685], [6.739, 10.014, 11.837], [3.074, 2.614, 14.587], [4.343, 5.45, 5.707], [1.289, 8.857, 14.06], [5.524, 6.102, 11.388], [7.962, 3.815, 10.531], [1.516, 5.23, 13.064], [4.353, 6.302, 12.469], [1.827, 2.452, 9.327], [5.497, 0.016, 14.414], [1.712, 0.873, 5.329], [1.445, 5.157, 14.637], [6.954, 2.224, 12.454], [4.158, 3.259, 21.331], [9.408, 10.445, 16.051], [10.443, 5.237, 15.334], [9.358, 8.505, 23.285], [9.292, 7.183, 15.489], [10.655, 3.254, 22.913], [2.744, 8.507, 21.812], [5.407, 3.255, 22.915], [6.879, 10.255, 21.523], [9.51, 9.974, 19.304], [8.618, 6.376, 17.308], [9.407, 6.754, 21.328], [1.562, 8.592, 17.789], [9.358, 1.507, 23.285], [10.655, 6.754, 22.913], [10.656, 10.254, 22.914], [7.992, 1.505, 21.81], [1.64, 4.808, 18.238], [5.52, 8.569, 19.224], [4.471, 3.285, 19.141], [5.559, 0.246, 17.316], [9.407, 10.254, 21.328], [4.109, 8.508, 23.289], [7.088, 1.454, 18.107], [10.686, 5.038, 19.571], [4.109, 5.011, 23.289], [2.743, 5.008, 21.814], [4.413, 6.996, 19.284], [8.322, 3.176, 17.679], [1.299, 5.005, 23.336], [4.109, 1.508, 23.288], [9.358, 5.006, 23.286], [1.63, 6.757, 21.524], [2.935, 8.471, 19.654], [9.409, 3.255, 21.327], [6.552, 8.504, 23.333], [8.52, 1.492, 19.689], [6.88, 3.254, 21.524], [10.802, 8.408, 19.378], [5.406, 10.254, 22.914], [2.013, 1.559, 17.554], [8.329, 8.38, 19.693], [6.551, 1.504, 23.336], [7.046, 3.923, 15.476], [1.629, 3.255, 21.526], [1.63, 10.257, 21.525], [7.993, 5.005, 21.81], [0.547, 0.152, 18.103], [2.742, 1.506, 21.814], [9.562, 6.751, 19.112], [7.503, 6.767, 14.609], [7.992, 8.505, 21.81], [4.484, 10.288, 19.18], [2.957, 5.081, 19.677], [8.313, 10.336, 17.73], [4.158, 10.256, 21.33], [5.406, 6.754, 22.914], [6.879, 6.754, 21.523], [4.158, 6.758, 21.329], [8.186, 5.027, 19.629], [10.206, 8.63, 16.706], [1.3, 8.505, 23.337], [5.739, 2.945, 17.54], [3.027, 1.547, 19.498], [9.45, 3.411, 19.276], [5.394, 5.188, 19.02], [2.104, 9.062, 15.465], [1.3, 1.504, 23.337], [8.442, 9.121, 14.944], [6.551, 5.004, 23.335], [3.551, 7.395, 17.372], [3.02, 10.177, 17.703], [8.03, 1.429, 15.74], [0.602, 2.984, 18.146], [4.54, 8.86, 10.779], [1.944, 3.651, 15.127], [5.126, 5.626, 16.174], [6.913, 4.891, 17.494], [4.124, 9.836, 15.839], [0.583, 1.338, 15.764], [2.244, 1.609, 13.525], [5.872, 1.975, 15.35], [3.07, 3.402, 17.696], [3.394, 1.546, 15.817], [3.185, 10.363, 11.34], [6.624, 8.737, 13.896], [10.07, 2.24, 13.552], [2.369, 6.645, 11.877], [9.088, 3.383, 15.047], [5.684, 1.476, 19.611], [6.082, 5.232, 14.243], [4.469, 3.265, 14.16]]}, "notes_on_the_results": {"known_limit": "Where our DFT code holds a lanthanide's 4f shell in the core, it uses pslibrary's PAW files with an added f projector. That projector was set by agreement with VASP, so a repeat in VASP isn't wholly independent. "}, "run_times": ["melt and quench of 2 cells with the learned potential PET-MAD, 64 runs (164 atoms): 2,667 to 5,602 s each on 4 vCPUs (AMD EPYC, Intel Xeon).", "r²SCAN relaxation in our DFT code, 127 runs (164 atoms): 112 to 2,844 s each on 16 vCPUs (AMD EPYC, Intel Xeon).", "HSE06 single point in our DFT code, 4 runs (164 atoms): 563 to 2,771 s each on 16 vCPUs (AMD EPYC, Intel Xeon)."]}